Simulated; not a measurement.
{"formula": "CuTcO4", "space_group": "Cmcm", "property": "relaxed structure and formation energy", "method": {"name": "r²SCAN", "program": "dft", "known_error": "On oxides and halides in our tests, it missed measured formation enthalpies by 0.07 eV per atom and volumes by 1% on average. Its competing phases and elements may have used any of our builds. Put on one zero, their energies agreed within 0.13 meV per atom in nine of ten, but about one magnetic run in fifty ended in another state."}, "notes": ["A learned potential took the relaxation's first steps, and DFT finished it. No distortion of lower symmetry was looked for, except any that an order of spins or orbitals brings, so the crystal may be unstable against one.", "The hull is built from a list of measured and predicted phases of these elements, in the same method. Most of those were relaxed by a learned potential and then loosely by DFT, which in a few left the potential's cell as it was.", "In our tests the cohesive energies of 22 transition metals missed by 0.4 eV per atom on average, and a compound carries its elements' errors in proportion.", "The density takes Tc's mass number as 98.", "A label such as O1 counts that element's sites, in the structure's order.", "The formation energy is relative to fcc Cu, hcp Tc and O₂ molecules.", "r²SCAN binds monovalent Cu in oxides too weakly against divalent Cu and the metal, by about 0.1 eV for each Cu atom in our test against measurement. So it makes Cu₂O unstable against CuO and Cu, though the real one is stable.", "Technetium has no stable isotope, so this crystal is radioactive.", "r²SCAN puts Cu's and Ag's filled d levels too high, so such a compound's gap is typically 0.8 to 1.5 eV too narrow, and can close."], "caution": "Some of these results are doubtful; see the notes after them.", "structure": {"cell": {"a": 5.805, "b": 8.317, "c": 6.481}, "sites": [["Cu", "4a", 0, 0, 0], ["Tc", "4c", 0, 0.3552, 0.25], ["O", "8f", 0, 0.2321, 0.0338], ["O", "8g", 0.249, 0.4734, 0.25]], "relaxed_in": "r²SCAN", "before_relaxation": {"source": "a calculated one from the Alexandria database", "space_group": "Cmcm", "cell": {"a": 5.881, "b": 8.468, "c": 6.747}, "sites": [["Cu", "4a", 0, 0, 0], ["Tc", "4c", 0, 0.3497, 0.25], ["O", "8f", 0, 0.2267, 0.0394], ["O", "8g", 0.2489, 0.4676, 0.25]]}}, "values": {"formation_energy_eV_per_atom": -1.288, "energy_above_hull_meV_per_atom": 0, "cohesive_energy_eV_per_atom": 4.87, "band_gap_eV": 0.45, "gap_is_direct": false, "least_direct_gap_eV": 0.58, "density_g_per_cm3": 4.79, "volume_Å3_per_atom": 13.04, "magnetic_order": "none", "dimensions_of_bonding": 3, "is_polar": false, "nearest_neighbours_Å": {"Tc–O": 1.73, "Cu–O": 1.94}, "neighbours": {"Cu": "6 O (2 at 1.94 and 4 at 2.19 Å, the nearest two 180° apart) [CuO₆ octahedron, uneven bonds, angles 83 to 97°]", "Tc": "4 O (2 at 1.73 and 2 at 1.75 Å) [TcO₄ tetrahedron]", "O1": "1 Tc at 1.73 Å and 1 Cu at 1.94 Å (Tc–O–Cu 133°)", "O2": "1 Tc at 1.75 Å and 2 Cu at 2.19 Å"}, "shortest_distances_of_other_pairs_Å": {"Cu–Cu": 3.24, "Cu–Tc": 3.37}, "lowest_mixture_of_other_formulas": [{"formula": "CuTc2O8", "space_group": "P-1", "share_of_atoms": 0.55, "formation_energy_eV_per_atom": -1.334, "structure_is_by_analogy": true}, {"formula": "Cu3Tc4O12", "space_group": "Im-3", "share_of_atoms": 0.317, "formation_energy_eV_per_atom": -1.362, "structure_is_from": "our own calculations"}, {"formula": "CuO", "space_group": "C2/c", "share_of_atoms": 0.133, "formation_energy_eV_per_atom": -0.771, "structure_is_from": "the Materials Project"}], "energy_above_that_mixture_meV_per_atom": -20}, "notes_on_the_results": {"notes": ["With a gap as narrow as this crystal's, r²SCAN can put the wrong valley lowest, as it does in Ge.", "Through its 6 O, Cu shares edges with 2 Cu, and corners with 6 Tc. Through its 4 O, Tc shares corners with 6 Cu.", "Learned potentials relaxed some other structures of this formula and put them higher, and DFT didn't calculate them. The nearest is in space group I4_1/a, and is estimated to lie about 105 meV per atom higher.", "The relaxed crystal is itself among the listed phases, one from Alexandria.", "No lower state came from starting with parallel or opposed spins.", "The band gap is indirect, from Γ to the zone-boundary point k = (0, 1, 0). The least direct gap lies at the zone-boundary point k = (0, 1, 0). Here k is in the reciprocal axes of the conventional cell."]}, "run_times": {"relaxation_and_ground_state": ["The learned potential PET-MAD, first guess at the structure, which DFT may not use (12 atoms): 15 s on 4 vCPUs (AMD EPYC).", "r²SCAN single point, 5 runs (12 atoms): from 13 s (72 k-points, light settings) to 34 s (288 k-points) on 4 vCPUs (Intel Xeon), summing to 1.8 min.", "r²SCAN relaxation (12 atoms, 128 k-points, 7 steps): 29 s on 4 vCPUs (Intel Xeon).", "r²SCAN single point with band energies (12 atoms, 144 k-points, bands at 172 k-points): 15 s on 16 vCPUs (Intel Xeon).", "r²SCAN single point with band energies, 2 runs (12 atoms, 144 k-points): 17 s (bands at 11 k-points) and 18 s (bands at 23 k-points) on 4 vCPUs (Intel Xeon).", "Together these used 17 vCPU-minutes."]}}